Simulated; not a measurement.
{"material": "amorphous Si₆₁Ti₁₈P₁₄Zr₇ oxide", "family": "silicate glasses and oxynitrides", "design": {"base": "Si", "second": "Zr", "second_percent": 7, "third": "P", "third_percent": 14, "fourth": "Ti", "fourth_percent": 18, "nitrogen": 0}, "nominal_atomic_percent": {"O": 67.43, "P": 4.56, "Si": 19.87, "Ti": 5.86, "Zr": 2.28}, "method": "One cell of this glass, which learned potentials quenched from the melt and DFT then relaxed. One cell's values scatter about the glass's. Springs kept the hot anions from pairing. So fast a quench leaves more disorder than a real glass has, and the composition may really crystallise or unmix. VASP then calculated the cells in r²SCAN+rVV10 at one k-point, without spin. A cell counts as relaxed if no force is over 0.15 eV/Å. A learned potential proposes how the ions follow a strain or a field, and directions in which it slides are pinned. That can leave one cell's modulus a fifth too high. The moduli are Voigt's averages, an upper bound. Neighbours are counted within 1.32 times the cation's usual distance to its three nearest anions, and their means are over the cations. The mean bond length averages each kind of bond's median. The formation energy is from the elements' crystals and molecules, whose runs had their own cutoff and k-meshes, with no correction. The electrons' responses are plain r²SCAN's. The spectrum is of independent electrons on a finer mesh, with the empty bands raised by HSE06's shift. Tauc's line is fitted where α is 30,000 to 200,000 per cm, and no gap is given where it ends well below the cells' lowest transitions. The index is at 633 nm, from ε∞ in a finite field, with that spectrum's dispersion.", "check_against_measurements": {"summary": "Against measurements on dense films and bulk glasses of oxides and oxynitrides, this method's mean error, and its root-mean-square error in a change, were: density 1% low and 5% (45 cases); Young's modulus 18% low and 21% (29 cases); index 1% high and 3% (34 cases); dielectric constant κ 3% low and 37% (76 cases); Tauc gap 13% low and 23% (31 cases, and 1 with no value). Over amorphous materials of all sorts, they were 1% high and 2% for 50 bond lengths, and 1% high and 13% for 53 coordination numbers. No formation energy or thermal conductivity was compared.", "properties": {"density": {"bar": "met", "least_change_taken_as_resolved": "12%"}, "Young's modulus": {"bar": "missed, with an error in a change of 21% (23% among films), against a bar of 11% and 64% for predicting no change", "least_change_taken_as_resolved": "26%"}, "refractive index": {"bar": "missed, with an error in a change of 4.1% among films, against a bar of 3.5% and 19% for predicting no change", "least_change_taken_as_resolved": "7%"}, "dielectric constant κ": {"bar": "missed, with an error in a change of 37% (45% among films), against a bar of 15% and 90% for predicting no change", "least_change_taken_as_resolved": "57%"}, "Tauc gap": {"bar": "missed, with an error in a change of 23%, against a bar of 9% and 39% for predicting no change", "least_change_taken_as_resolved": "26%"}, "mean bond length": {"bar": "missed, with an error in a change of 2.7% among films, against a bar of 2% and 22% for predicting no change", "least_change_taken_as_resolved": "4%"}, "mean coordination number": {"bar": "missed, with an error in a change of 13% (15% among films), against a bar of 10% and 69% for predicting no change", "least_change_taken_as_resolved": "17%"}}}, "atoms_in_the_cell": {"O": 68, "P": 4, "Si": 20, "Ti": 6, "Zr": 3}, "density_g_per_cm3": 2.681, "youngs_modulus_gpa": 68.008, "mean_coordination": 4.364, "mean_bond_length_angstrom": 1.72, "formation_energy_ev_per_atom": -2.975, "bulk_modulus_gpa": 41.431, "shear_modulus_gpa": 27.726, "failures": [], "structure_from_the_learned_potential": {"cubic_cell_side_angstrom": 11.304, "positions_angstrom": {"O": [[7.476, 2.787, 1.091], [9.042, 2.052, 3.125], [2.535, 7.467, 10.381], [1.759, 1.355, 5.579], [0.139, 8.138, 9.619], [4.069, 5.431, 10.63], [7.043, 10.534, 10.231], [10.109, 2.718, 8.863], [7.523, 9.436, 7.793], [7.369, 8.338, 0.345], [3.904, 5.074, 3.541], [5.901, 10.155, 1.329], [6.296, 8.872, 3.704], [2.851, 9.356, 5.618], [10.755, 1.388, 6.759], [3.85, 9.896, 10.863], [8.225, 0.423, 5.617], [1.47, 6.25, 3.559], [2.722, 6.403, 1.481], [3.74, 3.096, 5.148], [0.306, 8.687, 5.964], [3.086, 3.364, 9.6], [10.146, 2.56, 0.786], [8.418, 9.472, 2.51], [3.976, 1.715, 7.908], [7.406, 5.448, 10.395], [8.694, 8.532, 4.741], [0.291, 7.86, 0.909], [1.364, 2.382, 1.577], [3.686, 7.671, 3.706], [2.867, 1.401, 3.341], [9.913, 5.354, 9.526], [1.142, 10.105, 11.029], [8.784, 2.756, 6.674], [5.802, 8.318, 9.386], [0.684, 3.624, 10.552], [3.86, 2.434, 1.268], [1.49, 9.134, 3.404], [11.037, 3.961, 7.058], [7.816, 4.893, 7.847], [8.921, 5.061, 4.137], [5.779, 4.709, 5.397], [2.689, 0.754, 10.063], [1.442, 1.927, 8.159], [8.797, 5.539, 1.557], [5.069, 4.584, 8.352], [7.701, 7.046, 2.98], [4.28, 0.59, 5.608], [8.59, 0.407, 1.266], [4.904, 7.524, 0.531], [5.774, 5.055, 1.493], [4.069, 10.153, 3.349], [6.244, 7.038, 7.149], [1.182, 5.83, 8.753], [5.569, 3.075, 3.209], [5.471, 3.242, 10.72], [0.22, 4.751, 1.508], [7.995, 0.71, 8.221], [10.258, 6.953, 3.033], [10.402, 10.683, 3.941], [8.278, 7.278, 8.827], [2.603, 0.237, 1.269], [9.833, 9.589, 11.205], [5.573, 11.052, 7.935], [6.53, 0.132, 3.472], [2.087, 8.236, 7.887], [1.287, 10.717, 7.299], [6.29, 1.944, 6.659]], "P": [[9.0, 5.97, 3.012], [10.173, 2.733, 7.354], [2.722, 1.668, 1.835], [7.781, 8.519, 3.555]], "Si": [[2.992, 9.119, 4.01], [7.825, 1.43, 6.764], [0.014, 8.935, 11.018], [7.049, 10.757, 8.593], [8.389, 5.693, 9.135], [3.042, 6.323, 3.146], [2.569, 10.837, 11.083], [3.557, 6.718, 0.066], [3.202, 1.608, 4.929], [6.943, 8.0, 8.256], [4.838, 3.975, 4.304], [5.041, 0.961, 7.003], [8.812, 2.03, 1.524], [1.639, 9.231, 6.698], [5.632, 10.254, 2.925], [2.821, 1.927, 8.989], [4.506, 4.121, 9.809], [1.018, 0.959, 6.939], [1.489, 7.365, 9.118], [0.252, 3.308, 0.746]], "Ti": [[6.193, 5.211, 7.092], [5.51, 9.145, 11.004], [0.021, 4.393, 9.015], [8.181, 10.03, 0.477], [0.566, 6.416, 1.979], [5.745, 3.271, 1.309]], "Zr": [[7.019, 6.345, 0.74], [8.576, 0.243, 3.702], [10.91, 8.89, 4.161]]}}, "structure_relaxed_by_dft": {"cubic_cell_side_angstrom": 11.308, "positions_angstrom": {"O": [[7.473, 2.81, 1.083], [9.021, 2.046, 3.122], [2.531, 7.476, 10.4], [1.766, 1.359, 5.559], [0.136, 8.138, 9.652], [4.087, 5.453, 10.623], [7.015, 10.521, 10.241], [10.128, 2.681, 8.882], [7.544, 9.425, 7.817], [7.365, 8.334, 0.333], [3.894, 5.069, 3.565], [5.906, 10.141, 1.32], [6.296, 8.878, 3.688], [2.861, 9.35, 5.623], [10.77, 1.399, 6.754], [3.852, 9.928, 10.828], [8.238, 0.403, 5.634], [1.464, 6.266, 3.557], [2.727, 6.389, 1.486], [3.773, 3.092, 5.167], [0.301, 8.732, 5.961], [3.105, 3.388, 9.577], [10.146, 2.551, 0.792], [8.405, 9.465, 2.488], [3.985, 1.683, 7.92], [7.41, 5.443, 10.431], [8.678, 8.562, 4.734], [0.275, 7.882, 0.951], [1.359, 2.362, 1.568], [3.688, 7.676, 3.697], [2.891, 1.44, 3.324], [9.924, 5.327, 9.562], [1.148, 10.113, 11.061], [8.786, 2.741, 6.709], [5.809, 8.29, 9.395], [0.697, 3.582, 10.541], [3.836, 2.483, 1.239], [1.494, 9.149, 3.405], [11.01, 3.968, 7.08], [7.834, 4.877, 7.868], [8.893, 5.058, 4.164], [5.828, 4.708, 5.371], [2.644, 0.788, 10.067], [1.455, 1.968, 8.131], [8.783, 5.521, 1.583], [5.093, 4.617, 8.343], [7.705, 7.05, 2.989], [4.278, 0.575, 5.597], [8.556, 0.412, 1.245], [4.89, 7.552, 0.549], [5.729, 5.069, 1.487], [4.065, 10.163, 3.341], [6.285, 7.032, 7.137], [1.189, 5.833, 8.771], [5.563, 3.075, 3.187], [5.489, 3.256, 10.702], [0.223, 4.741, 1.49], [7.99, 0.704, 8.238], [10.25, 6.93, 3.053], [10.399, 10.681, 3.895], [8.29, 7.258, 8.851], [2.652, 0.253, 1.264], [9.834, 9.601, 11.223], [5.583, 11.03, 7.919], [6.523, 0.139, 3.464], [2.078, 8.249, 7.899], [1.322, 10.744, 7.308], [6.289, 1.93, 6.652]], "P": [[8.992, 5.954, 3.034], [10.176, 2.722, 7.378], [2.729, 1.686, 1.823], [7.775, 8.525, 3.546]], "Si": [[2.997, 9.125, 4.012], [7.825, 1.418, 6.776], [0.013, 8.948, 11.046], [7.049, 10.747, 8.602], [8.396, 5.673, 9.166], [3.044, 6.32, 3.15], [2.569, 10.863, 11.079], [3.559, 6.724, 0.076], [3.215, 1.613, 4.919], [6.962, 7.983, 8.268], [4.857, 3.974, 4.306], [5.041, 0.94, 6.995], [8.798, 2.032, 1.515], [1.644, 9.249, 6.706], [5.626, 10.259, 2.916], [2.822, 1.947, 8.982], [4.524, 4.145, 9.796], [1.031, 0.974, 6.929], [1.487, 7.375, 9.134], [0.253, 3.29, 0.734]], "Ti": [[6.228, 5.21, 7.076], [5.499, 9.155, 10.994], [0.036, 4.395, 9.021], [8.174, 10.025, 0.489], [0.548, 6.406, 1.986], [5.733, 3.282, 1.29]], "Zr": [[7.005, 6.352, 0.766], [8.569, 0.241, 3.709], [10.922, 8.89, 4.149]]}}, "run_times": ["melt and quench on the learned potential PET-MAD-S 1.6 (with VASP's single points, to correct its pressure), 6 runs (98 to 102 atoms): 6,353 to 11,999 s each on 4 vCPUs (AMD EPYC).", "r²SCAN+rVV10 relaxation in VASP, 6 runs (98 to 102 atoms): 330 to 1,077 s each on 16 vCPUs (AMD EPYC).", "r²SCAN response to a field in VASP, 4 runs (98 to 102 atoms): 1,344 to 2,143 s each on 16 vCPUs (AMD EPYC).", "r²SCAN+rVV10 force constants in VASP, 4 runs (98 to 102 atoms): 536 to 916 s each on 16 vCPUs (AMD EPYC).", "r²SCAN+rVV10 elastic constants in VASP, 5 runs (98 to 101 atoms): 759 to 1,247 s each on 16 vCPUs (AMD EPYC, Intel Xeon).", "HSE06 levels in VASP, 4 runs (98 to 102 atoms): 136 to 199 s each on 16 vCPUs (AMD EPYC, Intel Xeon).", "r²SCAN optical spectrum in VASP, 4 runs (98 to 102 atoms): 550 to 1,070 s each on 16 vCPUs (AMD EPYC).", "r²SCAN response to a field in VASP (again, by damped steps, as the Born charges had missed their sum rule), 2 runs (98 to 102 atoms): 1,804 to 2,751 s each on 16 vCPUs (AMD EPYC).", "r²SCAN+rVV10 elastic constants in VASP, with no result: 993 s on 16 vCPUs (AMD EPYC)."]}